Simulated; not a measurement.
{"formula": "Hf2GaSb3", "space_group": "P-4m2", "property": "relaxed structure and formation energy", "method": {"name": "r²SCAN", "program": "dft", "known_error": "On compounds other than oxides and halides in our tests, it missed measured formation enthalpies by 0.06 eV per atom and volumes by 1.6% on average."}, "notes": ["A learned potential took the relaxation's first steps, and DFT finished it. No distortion of lower symmetry was looked for, except any that an order of spins or orbitals brings, so the crystal may be unstable against one.", "The values with spin–orbit coupling rest on a further run, with no atom moved. All the others leave it out.", "The hull is built from a list of measured and predicted phases of these elements, in the same method. Most of those were relaxed by a learned potential and then loosely by DFT, which in a few left the potential's cell as it was.", "In our tests the cohesive energies of 22 transition metals missed by 0.4 eV per atom on average, and a compound carries its elements' errors in proportion.", "The states at the Fermi level are averaged over about 0.1 eV.", "A label such as Sb1 counts that element's sites, in the structure's order.", "The formation energy is relative to hcp Hf, α-Ga and rhombohedral Sb.", "Our list of phases has no other structure of this formula, so none was compared."], "values": {"formation_energy_eV_per_atom": -0.512, "energy_above_hull_meV_per_atom": 0, "cohesive_energy_eV_per_atom": 4.38, "band_gap_eV": 0.0, "states_at_fermi_level_per_eV_per_atom": 0.34, "unenhanced_sommerfeld_coefficient_mJ_per_K2_per_mol_of_atoms": 0.79, "density_g_per_cm3": 9.91, "volume_Å3_per_atom": 22.11, "magnetic_order": "none", "formation_energy_with_spin_orbit_eV_per_atom": -0.513, "band_gap_with_spin_orbit_eV": 0.0, "states_at_fermi_level_with_spin_orbit_per_eV_per_atom": 0.37, "dimensions_of_bonding": 3, "is_polar": false, "nearest_neighbours_Å": {"Ga–Sb": 2.76, "Hf–Sb": 2.97}, "neighbours": {"Hf": "7 Sb (4 at 2.97, 2 at 2.99 and 1 at 3.08 Å) and 2 Ga at 2.99 Å", "Ga": "4 Sb at 2.76 Å and 4 Hf at 2.99 Å", "Sb1": "4 Ga at 2.76 Å and 4 Hf at 2.99 Å", "Sb2": "5 Hf (4 at 2.97 and 1 at 3.08 Å) and 4 Sb at 3.41 Å"}, "shortest_distances_of_other_pairs_Å": {"Hf–Hf": 3.91, "Ga–Ga": 3.91}, "lowest_mixture_of_other_formulas": [{"formula": "HfSb", "space_group": "Cmcm", "share_of_atoms": 0.667, "formation_energy_eV_per_atom": -0.624, "structure_is_from": "the Materials Project"}, {"formula": "GaSb", "space_group": "F-43m", "share_of_atoms": 0.333, "formation_energy_eV_per_atom": -0.235, "structure_is_from": "the Materials Project"}], "energy_above_that_mixture_meV_per_atom": -18}, "structure": {"cell": {"a": 3.908, "c": 8.685}, "sites": [["Hf", "2g", 0, 0.5, 0.2605], ["Ga", "1a", 0, 0, 0], ["Sb", "1b", 0.5, 0.5, 0], ["Sb", "2g", 0, 0.5, 0.6151]], "relaxed_in": "r²SCAN", "before_relaxation": {"source": "a calculated one from the Materials Project", "space_group": "P-4m2", "cell": {"a": 3.908, "c": 8.68}, "sites": [["Hf", "2g", 0, 0.5, 0.2601], ["Ga", "1a", 0, 0, 0], ["Sb", "1b", 0.5, 0.5, 0], ["Sb", "2g", 0, 0.5, 0.6165]]}}, "notes_on_the_results": {"notes": ["The relaxed crystal is itself among the listed phases, one from the Materials Project, and the Materials Project or the COD lists a sample in its space group.", "No lower state came from starting with parallel spins."]}, "run_times": {"relaxation_and_ground_state": ["r²SCAN single point, 5 runs (6 atoms): from 5 s (256 k-points, light settings) to 24 s (256 k-points, spin-polarised, light settings) on 4 vCPUs (AMD EPYC), summing to 65 s.", "r²SCAN relaxation (6 atoms, 294 k-points, 6 steps): 1.8 min on 4 vCPUs (Intel Xeon).", "r²SCAN single point with band energies (6 atoms, 384 k-points, bands at 164 k-points): 22 s on 4 vCPUs (AMD EPYC).", "r²SCAN single point with density of states (6 atoms, 128 k-points, 1,024-point k-mesh for the density of states): 24 s on 4 vCPUs (Intel Xeon 6975P-C).", "r²SCAN+SOC single point with density of states (6 atoms, 128 k-points, 1,024-point k-mesh for the density of states): 2.6 min on 4 vCPUs (Intel Xeon 6975P-C).", "Together these used 25 vCPU-minutes."]}}